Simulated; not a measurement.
{"formula": "Sc3CrO6", "space_group": "R-3", "property": "the optical frequencies, with the atoms that move in each", "method": {"name": "lattice dynamics at Γ, starting from the crystal as relaxed in r²SCAN+D4", "program": "our DFT code", "run_in": "r²SCAN+D4", "as_run": ["Our DFT code calculated the vibrations at Γ from displacements in r²SCAN+D4, for the relaxed crystal, in its magnetic order and averaged over that order's domains."], "in_general": "The harmonic frequencies at the zone centre of the primitive cell are calculated in the ground state's own method and magnetic order, for a metal or an insulator. They leave out the longitudinal shift, anharmonicity and the rest of the zone, so they can't show that a crystal is stable. Against 15 or more crystals' measurements, r²SCAN's and HSE06's highest frequency was typically 2 or 3% off, more if soft. Our DFT code gives the force constants, or VASP the forces on displaced atoms, from which our own scripts take them. The scripts impose the crystal's symmetry and the acoustic sum rule, and find the modes."}, "notes": ["Our DFT code calculated the vibrations at Γ from displacements in r²SCAN+D4, for the relaxed crystal, in its magnetic order and averaged over that order's domains."], "values": {"lowest_optical_vibration_at_Γ_in_cm⁻¹": 166, "highest_vibration_at_Γ_without_the_longitudinal_shift_in_cm⁻¹": 703}, "structure": {"cell": {"a": 8.75, "c": 10.183}, "sites": [["Sc", "18f", 0.0428, 0.2674, 0.2047], ["Cr", "3a", 0, 0, 0], ["Cr", "3b", 0, 0, 0.5], ["O", "18f", 0.0245, 0.2083, 0.4007], ["O", "18f", 0.0274, 0.1868, 0.8788]], "relaxed_in": "r²SCAN+D4", "starting_structure": "a calculated one from the Alexandria database"}, "notes_on_the_results": {"notes": ["Optical vibrations at Γ in cm⁻¹, each with the element that has the largest share of its kinetic energy: 166 (×2, 58% Sc), 175 (51% Sc), 217 (90% Sc), 224 (×2, 41% Cr), 238 (×2, 87% Sc), 247 (66% Sc), 256 (92% Sc), 276 (×2, 51% O), 290 (62% Cr), 318 (×2, 42% O), 319 (×2, 62% O), 329 (67% O), 335 (×2, 44% Sc), 337 (51% O), 354 (67% O), 365 (×2, 56% O), 375 (×2, 63% O), 386 (86% O), 394 (×2, 64% Sc), 406 (92% O), 406 (×2, 63% O), 408 (74% O), 426 (×2, 86% O), 427 (65% O), 437 (×2, 60% O), 440 (82% O), 453 (97% O), 475 (×2, 77% O), 478 (60% O), 518 (×2, 94% O), 536 (74% O), 542 (×2, 90% O), 575 (×2, 99% O), 604 (96% O), 639 (×2, 91% O), 643 (×2, 97% O), 669 (96% O), 703 (98% O). In a polar crystal these are the transverse frequencies.", "Each element's frequency in cm⁻¹, if one of its atoms moved in every primitive cell, all in step, with the other atoms held, as a root mean square over sites and directions: Sc 312, Cr 345 and O 469. The root mean square of all the frequencies at Γ, with the three acoustic ones as zero, is 416 cm⁻¹."]}, "run_times": {"this_calculation": ["Our DFT code, r²SCAN+D4 finite-difference Γ-point phonons with their ground state (40 atoms, 3×3×3 k-mesh, spin-polarised): 51 min on 16 vCPUs (AMD EPYC)."]}}